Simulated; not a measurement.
{"formula": "Mn3B", "space_group": "I-4", "property": "electric field gradients and quadrupole couplings", "method": {"name": "r²SCAN", "program": "dft", "known_error": "In our tests on 74 crystals, none a known magnet or with a U, 83 quadrupole couplings lay typically 10% from the measured ones, but small ones can be far off, and in four salts with nearly degenerate d orbitals Fe's Mössbauer splittings were mostly 1.6 to 3 times too large."}, "notes": ["The gradients are for atoms at rest. Vzz is the tensor's principal value of largest size. A coupling is the size of eQVzz/h, for the isotope's tabulated quadrupole moment Q (Stone, IAEA, INDC(NDS)-0833, 2021). A site's number counts its element's sites in the structure's order.", "The remaining notes are on the crystal's structure and ground state.", "A non-collinear magnetic order, of which none was calculated, may be lower.", "r²SCAN can give a metal moments that are too large, or that the real one lacks, and can choose the wrong order."], "caution": "Some of these results are doubtful; see the notes after them.", "structure": {"cell": {"a": 8.713, "c": 4.301}, "sites": [["Mn", "8g", 0.0207, 0.1409, 0.2365], ["Mn", "8g", 0.0843, 0.6034, 1.0056], ["Mn", "8g", 0.1801, 0.7188, 0.5153], ["B", "8g", 0.0372, 0.2072, 0.7371]], "relaxed_in": "r²SCAN", "starting_structure": "a guess, made by putting other elements into another crystal's structure, and relaxing or resizing it with learned potentials"}, "values": {"sites": {"Mn1": {"Vzz_1e21_V_per_m2": 2.71, "asymmetry": 0.56, "isotope": "55Mn", "quadrupole_coupling_size_MHz": 21.7, "highest_NQR_line_MHz": 6.16}, "Mn2": {"Vzz_1e21_V_per_m2": 3.46, "asymmetry": 0.27, "isotope": "55Mn", "quadrupole_coupling_size_MHz": 27.6, "highest_NQR_line_MHz": 8.17}, "Mn3": {"Vzz_1e21_V_per_m2": 2.87, "asymmetry": 0.56, "isotope": "55Mn", "quadrupole_coupling_size_MHz": 22.9, "highest_NQR_line_MHz": 6.5}, "B": {"Vzz_1e21_V_per_m2": 0.55, "asymmetry": 0.66, "isotope": "11B", "quadrupole_coupling_size_MHz": 0.544, "highest_NQR_line_MHz": 0.291}}}, "ground_state": {"method": "r²SCAN", "program": "dft", "energy_above_hull_meV_per_atom": 88, "magnetic_order": "antiferromagnetic", "kind_of_order_is_decided_in_this_method": false}, "notes_on_the_results": {"notes": ["By Löwdin's projections, B's p orbital along the axis of Vzz holds 0.97 electrons, and the two across it 1.02 each on average. These counts move charge from anions to cations, so they compare only between sites with like neighbours, and to about 0.03 electron. In our tests an imbalance of under 0.2 electron followed the gradient poorly.", "At Mn1, Mn2 and Mn3, a coarser mesh of k-points may change the gradient by up to a quarter, or by 0.04 × 10²¹ V/m² where it is small.", "The gradients are those of the magnetic state, whose order, uneven filling of the orbitals or slight distortion can give a site a gradient or an asymmetry that the structure's symmetry forbids. Where it makes a site's atoms differ, the largest is given. Vzz runs from +0.33 to +0.55 at B, from −2.15 to +2.71 at Mn1, from +2.38 to +3.46 at Mn2 and from −2.59 to +2.87 at Mn3. An NQR line leaves out the hyperfine field of that order, which would split it.", "The remaining notes are on the crystal's structure and ground state.", "Another structure of this formula, one built by analogy with a form of Tc₃B, in space group Cmcm, lies 70 meV per atom below the crystal.", "The magnetic order is undecided, since the lowest states are too close to rank with confidence.", "In its magnetic order, a distortion strains the crystal by up to 0.6% and shifts atoms by up to 0.05 Å, which is averaged out in the structure that is given."]}, "run_times": {"this_property": ["r²SCAN single point with electric field gradients, 2 runs (16 atoms, spin-polarised): 5.6 min (576 k-points) and 10 min (1,152 k-points) on 16 vCPUs (AMD EPYC).", "r²SCAN single point (16 atoms, 576 k-points, spin-polarised): 5.5 min on 16 vCPUs (AMD EPYC).", "Together these used 5.6 vCPU-hours."]}}